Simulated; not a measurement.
{"formula": "EuYbH2I2", "space_group": "P4mm", "property": "relaxed structure and formation energy", "method": {"name": "r²SCAN+rVV10", "program": "our DFT code", "known_error": "On layered crystals in our tests, it missed measured formation enthalpies by 0.08 eV per atom and volumes by 1.9% on average. Its competing phases and elements may have used any of our builds. Put on one zero, their energies agreed within 0.13 meV per atom in nine of ten, but about one magnetic run in fifty ended in another state."}, "notes": ["The values with spin–orbit coupling rest on a further run, with no atom moved and the spins started along c. All the others leave it out. In our tests on six compounds, our DFT code and VASP differed by 0.01 eV per atom on average in the coupling's effect on the formation energy.", "The hull is built from a list of measured and predicted phases of these elements, in the same method. Most of those were relaxed by a learned potential and then loosely by DFT, which in a few left the potential's cell as it was.", "The formation energy leaves out zero-point energy, which matters with so much hydrogen.", "A label such as I1 counts that element's sites, in the structure's order.", "Our list of phases has no other structure of this formula, so none was compared.", "r²SCAN can make the volume of a compound of divalent Eu 5% too small. r²SCAN binds trivalent Yb too weakly, by about 0.6 eV for each Yb atom beyond its usual error, and divalent YbCl₂ by 0.4, in our tests against measurement.", "With spin–orbit coupling a gap in r²SCAN+rVV10 is usually too narrow, so it needn't be nearer the real one than the gap without.", "r²SCAN+rVV10 can choose the wrong magnetic order, or give one to a crystal that really has none."], "caution": "Some of these results are doubtful; see the notes after them.", "structure": {"cell": {"a": 4.051, "c": 8.679}, "sites": [["Eu", "1a", 0, 0, 0], ["Yb", "1b", 0.5, 0.5, 0.2841], ["H", "2c", 0.5, 0, 0.1496], ["I", "1a", 0, 0, 0.4588], ["I", "1b", 0.5, 0.5, 0.8149]], "relaxed_in": "r²SCAN+rVV10", "before_relaxation": {"source": "a calculated one from the Open Quantum Materials Database", "space_group": "P4mm", "cell": {"a": 4.075, "c": 8.971}, "sites": [["Eu", "1a", 0, 0, 0], ["Yb", "1b", 0.5, 0.5, 0.2701], ["H", "2c", 0.5, 0, 0.1409], ["I", "1a", 0, 0, 0.4376], ["I", "1b", 0.5, 0.5, 0.827]]}}, "values": {"formation_energy_eV_per_atom": -1.294, "energy_above_hull_meV_per_atom": 12, "cohesive_energy_eV_per_atom": 3.33, "band_gap_eV": 0.19, "gap_is_direct": false, "least_direct_gap_eV": 0.24, "density_g_per_cm3": 6.77, "volume_Å3_per_atom": 23.74, "magnetic_order": "ferromagnetic", "kind_of_order_is_decided_in_this_method": false, "net_moment_μB_per_formula_unit": 7.0, "formation_energy_with_spin_orbit_eV_per_atom": -1.268, "band_gap_with_spin_orbit_eV": 0.0, "dimensions_of_bonding": 2, "is_polar": true, "nearest_neighbours_Å": {"Yb–H": 2.34, "Eu–H": 2.41, "Yb–I": 3.24, "Eu–I": 3.28}, "neighbours": {"Eu": "4 H at 2.41 Å and 4 I at 3.28 Å [EuH₄I₄ square antiprism; 1 more I at 3.98 Å]", "Yb": "4 H at 2.34 Å and 4 I at 3.24 Å [YbH₄I₄ square antiprism; 1 more I at 4.07 Å]", "H": "2 Yb at 2.34 Å and 2 Eu at 2.41 Å", "I1": "4 Yb at 3.24 Å", "I2": "4 Eu at 3.28 Å"}, "shortest_distances_of_other_pairs_Å": {"Eu–Yb": 3.78}, "lowest_mixture_of_other_formulas": [{"formula": "EuHI", "space_group": "P4/nmm", "share_of_atoms": 0.5, "formation_energy_eV_per_atom": -1.347, "structure_is_by_analogy": true}, {"formula": "YbHI", "space_group": "P4/nmm", "share_of_atoms": 0.5, "formation_energy_eV_per_atom": -1.264, "structure_is_by_analogy": true}], "energy_above_that_mixture_meV_per_atom": 12}, "notes_on_the_results": {"notes": ["DFT reaches this structure both by itself and after a learned potential has taken the relaxation's first steps. No distortion of lower symmetry was looked for, except any that an order of spins or orbitals brings, so the crystal may be unstable against one.", "Through its 4 H and 4 I, Eu shares faces with 4 Eu, edges with 4 Yb, and corners with 4 Eu. Through its 4 H and 4 I, Yb shares faces with 4 Yb, edges with 4 Eu, and corners with 4 Yb.", "The strongest bonds, judged by their lengths, form layers, and the shortest contact between those is I–I at 4.21 Å.", "The formation energy is relative to distorted bcc Eu (antiferromagnetic in r²SCAN+rVV10), fcc Yb, H₂ molecules and solid I₂.", "The magnetic order is undecided, since the lowest states are too close to rank with confidence.", "The gap depends on the order: in r²SCAN+rVV10 and on the same k-points, another state, with opposed spins and no net moment, has a gap that is 0.07 eV wider.", "The band gap runs from the top of the valence bands at a point near k = (0.29, 0, 0.5) in the majority spin to the bottom of the conduction bands at M in the other. The least direct gap within one spin lies at M. r²SCAN puts europium's and ytterbium's filled 4f states too high, so the real gap may be much wider than r²SCAN's. Here k is in the reciprocal axes of the conventional cell.", "With spin–orbit coupling it has no gap, as the valence and conduction bands, of both spins together, touch."]}, "run_times": {"relaxation_and_ground_state": ["The learned potential PET-OMat, first guess at the structure, which DFT may not use (6 atoms): 10 s on 4 vCPUs (AMD EPYC).", "Our DFT code, r²SCAN+rVV10 single point, 12 runs (spin-polarised): from 9 s (6 atoms, 150 k-points, light settings) to 63 s (12 atoms, 64 k-points, light settings) on 4 vCPUs, summing to 5.3 min.", "Our DFT code, r²SCAN+rVV10 single point (24 atoms, 49 k-points, spin-polarised, light settings): 30 s on 16 vCPUs (Intel Xeon).", "Our DFT code, r²SCAN+rVV10 relaxation, 3 runs (6 atoms, spin-polarised): from 17 s (64 k-points, 5 steps) to 52 s (128 k-points, 8 steps) on 4 vCPUs, summing to 96 s.", "Our DFT code, r²SCAN+rVV10 relaxation, 4 runs (spin-polarised): from 8 s (6 atoms, 400 k-points, 2 steps) to 2.7 min (24 atoms, 100 k-points, 3 steps) on 16 vCPUs, summing to 3.4 min.", "Our DFT code, r²SCAN+rVV10 single point with band energies (6 atoms, 400 k-points, bands at 105 k-points, spin-polarised): 22 s on 16 vCPUs (Intel Xeon).", "Our DFT code, r²SCAN+rVV10 single point with band energies, 2 runs (6 atoms, spin-polarised): 10 s (72 k-points, bands at 14 k-points) and 42 s (400 k-points, bands at 12 k-points) on 4 vCPUs.", "Our DFT code, r²SCAN+rVV10+SOC single point with band energies (6 atoms, 72 k-points, bands at 14 k-points): 17 s on 4 vCPUs (AMD EPYC).", "Together these used 1.7 vCPU-hours."]}}